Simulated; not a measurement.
{"formula": "MgZrRh2", "space_group": "P4/mmm", "property": "electric field gradients and quadrupole couplings", "method": {"name": "r²SCAN", "program": "dft", "known_error": "In our tests on 74 crystals, 83 quadrupole couplings of various elements lay typically 10% from the measured ones, and within 25% four times in five, though small ones can be far off."}, "notes": ["The gradients are for atoms at rest. Vzz is the tensor's principal value of largest size. A coupling is the size of eQVzz/h, for the isotope's tabulated quadrupole moment Q (Stone, IAEA, INDC(NDS)-0833, 2021)."], "caution": "Some of these results are doubtful; see the notes after them.", "values": {"sites": {"Mg": {"Vzz_1e21_V_per_m2": -0.02}, "Zr": {"Vzz_1e21_V_per_m2": -0.72, "asymmetry": 0.0, "isotope": "91Zr", "quadrupole_coupling_size_MHz": 3.08, "highest_NQR_line_MHz": 0.925}, "Rh": {"Vzz_1e21_V_per_m2": -6.79, "asymmetry": 0.02}}}, "structure": {"cell": {"a": 4.412, "c": 3.307}, "sites": [["Mg", "1a", 0, 0, 0], ["Zr", "1c", 0.5, 0.5, 0], ["Rh", "2e", 0, 0.5, 0.5]], "relaxed_in": "r²SCAN", "starting_structure": "a calculated one from the Open Quantum Materials Database"}, "ground_state": {"method": "r²SCAN", "program": "dft", "energy_above_hull_meV_per_atom": 21, "magnetic_order": "none"}, "notes_on_the_results": {"notes": ["At Zr and Rh, a coarser mesh of k-points may change the gradient by up to a quarter, or by 0.04 × 10²¹ V/m² where it is small.", "At Mg the asymmetry comes out as 0.00, with Vzz along c, and 25Mg's coupling and highest NQR line as 0.118 and 0.035 MHz. Only Vzz is given as a value, and it shows only that the gradient is near zero, since in a metal so small a one may be mostly the k-mesh's noise.", "The remaining notes are on the crystal's structure and ground state.", "The crystal lies 21 meV per atom above another structure of this formula, one from the Materials Project in space group Fm-3m."]}, "run_times": {"this_property": ["r²SCAN single point with electric field gradients (4 atoms, 15,876 k-points): 17 s on 16 vCPUs (Intel Xeon).", "r²SCAN single point with electric field gradients (4 atoms, 5,746 k-points): 37 s on 4 vCPUs (Intel Xeon).", "Together these used 7.0 vCPU-minutes."]}}